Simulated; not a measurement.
{"formula": "Na3V3O8", "space_group": "C2/m", "property": "magnetic ground state among collinear orders", "method": {"name": "r²SCAN+U (U = 1 eV on V)", "program": "dft", "known_error": "On oxides and halides with a U in our tests, it told rightly whether a magnet has a net moment or is an antiferromagnet in 158 of 184, missed measured ordered moments by 0.3 μB on average, and gave an order to 10 of 11 that really have none. Its competing phases and elements may have used any of our builds. Put on one zero, their energies agreed within 0.13 meV per atom in nine of ten, but about one magnetic run in fifty ended in another state."}, "notes": ["The moments are spins alone, and a site's is that within a sphere whose radius is about 0.4 of its atom's shortest bond.", "A label such as V1 counts that element's sites, in the structure's order.", "In our tests on oxides, the gap in r²SCAN with a U missed measured ones by 0.5 eV on average, and was about as often too wide as too narrow."], "caution": "Some of these results are doubtful; see the notes after them.", "values": {"magnetic_order": "antiferromagnetic", "kind_of_order_is_decided_in_this_method": true, "net_moment_μB_per_formula_unit": 0.0, "site_moments_μB": {"V1": [1.5, -1.5], "V2": [0.03, -0.03]}, "list_of_orders": [{"order": "the ground state's order (spins opposed in half of the V1–V1 pairs at 5.30 Å and all at 6.98 Å)", "energy_meV_per_magnetic_atom": -0.7}, {"order": "spins opposed in half of the V1–V1 pairs at 5.30 Å and none at 6.98 Å", "energy_meV_per_magnetic_atom": -0.7}, {"order": "parallel spins", "energy_meV_per_magnetic_atom": 0}, {"order": "spins opposed in none of the V1–V1 pairs at 5.30 Å and all at 6.98 Å", "energy_meV_per_magnetic_atom": 0.0}, {"order": "spins opposed in all of the V1–V1 pairs at 5.30 Å and all at 6.98 Å", "energy_meV_per_magnetic_atom": 3.6}]}, "structure": {"cell": {"a": 8.979, "b": 5.624, "c": 6.976, "beta": 91.68}, "sites": [["Na", "2a", 0, 0, 0], ["Na", "4i", 0.3129, 0, 0.7557], ["V", "2c", 0, 0, 0.5], ["V", "4i", 0.3502, 0, 0.2769], ["O", "4i", 0.2214, 0, 0.4487], ["O", "4i", 0.2601, 0, 0.0669], ["O", "8j", 0.0355, 0.2467, 0.7041]], "relaxed_in": "r²SCAN+U (U = 1 eV on V)", "starting_structure": "a calculated one from the Alexandria database"}, "ground_state": {"method": "r²SCAN+U", "program": "dft", "energy_above_hull_meV_per_atom": 8}, "notes_on_the_results": {"notes": ["By their coarse meshes of k-points, the list's energies can be several meV off.", "Another structure of this formula, one built by analogy with a form of Na₃VP₂O₈, in space group C2/c, lies 5 meV per atom below the crystal.", "Spins are opposed in half of the V1–V1 pairs at 5.30 Å and in all at 5.62 Å. The spins form alternating (1 1 −1) layers, 4.0 Å apart.", "This is the lowest state found from eight collinear starts. The list's distances and energies, per magnetic atom, are from rougher runs with fewer k-points, on the structure relaxed from parallel spins. With the full k-points, and relaxed only where that promised a gain, this state lies 0.7 meV per magnetic atom below parallel spins. Relaxing this order promised next to no gain, so its structure is the one to which the parallel start relaxed. The list leaves out further states, from +1.4 up. The atoms that count as magnetic here are 1/3 of the V.", "The electrons with a U may settle in several states, and this is the lowest that a search found in this cell."]}}